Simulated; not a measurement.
{"property": "core-level binding energies and their shifts (XPS)", "surface": "bare α-Al₂O₃(0001)", "species": "SiMe3(OMe) (methoxytrimethylsilane), after a reaction on the surface. It is split into C3H9OSi (bonded to the surface's Al and O) and CH3 (bonded to the surface's Al). Within the adsorbate 1 Si–C bond opened. Within the slab 1 Al–O bond opened.", "structure_from": "r²SCAN+rVV10 in our DFT code relaxed it, after a search with a learned potential. That search was for the whole adsorbate and met this product on the way, so other products may lie lower, and the barrier to it wasn't calculated. In that functional it lies at -2.09 eV from the clean slab and the free adsorbate.", "series": ["Core levels of the products of the adsorption of trimethylsilyl compounds, Me3SiX, on bare α-Al₂O₃(0001), changing the group X", "Core levels of the products of the adsorption of SiMe3(OMe) on bare oxides, changing the oxide", "Core levels of the products of the adsorption of SiMe3(OMe) on α-Al₂O₃(0001), changing how the surface is ended"], "slab": "The slab was cut from the bulk crystal, with 4 Al–O₃–Al layers, of which the lowest is held. Its back is bare and relaxed. Here its cell has 56 Al, 85 O, Si, 4 C and 12 H in all, on 1.37 nm², which makes 0.73 of the added species per nm².", "definition": "A binding energy is the energy that takes one electron out of that atom's core shell, with the other electrons relaxed and the nuclei held, as in the main line of an X-ray photoelectron spectrum (XPS). It counts from the clean face's vacuum level, with the substrate's own lines held where they are on the clean face, as spectra are aligned in practice. A measured spectrum counts from the sample's Fermi level, and so lies several eV lower, so it's the distances between the lines here, the substrate's included, that compare with one. A shift is this line less the other, so that a positive one is a higher binding energy. Its initial-state part is the change in the depth of the shell's Kohn–Sham level without a hole, and its final-state part is the rest, which is negative where the hole is better screened. Satellites, multiplets and vibrations are left out.", "method": "Plane-wave PAW DFT in VASP 6.6.1, in r²SCAN, HSE06 and PBEsol, all on that one structure, with a cutoff of 450 eV, real-space projectors, Gaussian smearing of 0.05 eV, the Γ point, and the Coulomb kernel cut off across the vacuum. The PAW files are Al_GW, O, Si_GW, C and H. Each energy is the difference of two self-consistent total energies, with and without the hole (ΔSCF). The hole is spherical and has no spin, and the rest of the core is frozen. The runs have no spin. The electron leaves the slab. Our own classical correction turns the thin slab, with a hole in every cell, into a thick solid with one hole. It treats the hole as a charge in a layered dielectric (after Komsa and Pasquarello, Phys. Rev. Lett. 110, 095505, 2013), whose permittivity is the slab's own answer to a field in r²SCAN. With a hole the bands' fillings are held, with few or no empty bands, so VASP's warnings of too few bands and of their order are expected. The energy is minimised until a step gains under 3 meV, or for at most 16 steps (twice, if those still gain over 30), in PBEsol from the ground state's orbitals, and then in each other functional from the last one's. That aims at the state which grows out of the ground state, though where the hole pulls an empty level down, electrons can drift into it. Charges are Bader's, from critic2, and count the hole's own. They're only a rough guide to a shift, since a hole makes its atom's basin swell, and the border between two atoms of one element moves easily. So a species' gain of Bader electrons overstates what the hole draws from the slab, most of all where its atom is bonded to the surface. A bond here is a distance within about 0.4 Å of the sum of two covalent radii. For H that is 0.3 Å, so a line's fragment may be named without an H that bridges to the surface.", "scale": "The calculation gives only differences, so each functional is made to match one measured line of each element, which no shift depends on: Si 2p3/2 at 107.1 eV in SiH4 gas (our estimate from the 107.3 eV that Ozaki et al., 2016 give for Si 2p, which we take for the doublet's centre); O 1s at 539.9 eV in H2O gas (as given by Ozaki et al., 2016); C 1s at 290.84 eV in CH4 gas (as given by Wang and Chong, 2025); Al 2p3/2 at 72.7 eV from the Fermi level in aluminium (as given by Preobrajenski et al., 2021), with HSE06 made to match r²SCAN on AlCl3 gas instead. ", "known_errors": "Our lab check was on OH, water and small molecules on oxides, half of them on TiO₂. r²SCAN missed 14 measured shifts between two lines of one element in one sample by 0.30 eV on average, or 11% of their mean size (HSE06 by 0.31 eV and PBEsol by 0.29 eV), and by 1.1 at most, and had the right sign in 14 of the 14 of 0.2 eV or more. It missed 4 distances between lines of unlike elements by 0.34 eV on average, or 0.16% (HSE06 by 0.26 eV and PBEsol by 0.53 eV), and by 0.5 at most. That met our own marks. It had no case like this one, with such a species on this sort of substrate, so these values' errors may be larger. The scale of Al is set in a metallic crystal, and carries over to other materials less well. On such scales r²SCAN's binding energies of gases were off from measurements by -0.1 to +0.1 eV for Sn, -1.2 to -0.3 eV for Ti, -1.1 to -0.3 eV for Cr, +0.3 to +0.4 eV for Fe and +0.2 to +0.9 eV for Co (at most 0.3%), and no other element was tested. A distance between such a line and another element's has that error too, and shifts between like compounds should be surer. On the molecules by which we chose the PAW files, r²SCAN's shifts differed on average from those of all-electron PySCF, whose whole core relaxes, by 0.18 eV for Si (7%; 6 molecules; 0.11 eV in the final-state part alone), 0.03 eV for O (2%; 8 molecules; 0.05 eV in the final-state part alone), 0.05 eV for C (1%; 10 molecules; 0.03 eV in the final-state part alone) and 0.15 eV for Al (6%; 6 molecules; 0.09 eV in the final-state part alone). In tests on a few insulators and semiconductors, a line moved by 0.03 eV on average and 0.16 at most with the holes twice as far apart, at the same coverage (21 holes, in PBEsol); by 0.03 eV on average and 0.10 at most with a thicker slab (9 holes, in PBEsol); by 0.01 eV on average and 0.08 at most with a finer k-mesh (15 holes, in PBEsol); by 0.03 eV on average and 0.13 at most with a cutoff of 600 eV and exact projectors (9 holes, in r²SCAN). Between our thin slabs of one compound, the distance of the substrate's own lines from each other varies by up to about 0.4 eV (0.7 in SrTiO₃). No shift of a surface species from a free molecule was checked against measurements, and such a one also has the error of the face's vacuum level. The lines are for this coverage, and include the field of the species in the other cells. In three PBEsol tests outside metals, a quarter of the coverage moved a line by 0.14 to 0.37 eV, or 14 to 27% of the species' change to the vacuum level. A line also depends on its structure: bonds 0.02 Å shorter moved one molecule's Hf 4f by 0.22 eV.", "substrate": {"about": "Its own lines are of a hole on one atom near the clean slab's middle, which is only 3 Å under its outermost atoms, moved by their initial-state shifts to the mean of that element's atoms there.", "binding_energy_eV": {"Al 2p3/2": {"r²SCAN": 78.69, "HSE06": 78.57, "PBEsol": 78.47}, "O 1s": {"r²SCAN": 535.34, "HSE06": 535.24, "PBEsol": 535.46}}, "electronic_permittivity_in_the_slab's_middle_in_r²SCAN": 3.2, "change_of_the_vacuum_level_from_the_clean_face's_in_r²SCAN_eV": -0.34}, "lines": [{"line": "Si 2p3/2", "atom": "Si1", "which_is": "Si in C3H9OSi, bonded to O and 2 C, and to O of the surface", "atoms_like_it_with_itself": 1, "bond_lengths_ang": {"O": [1.76], "C": [1.85, 1.86], "surface O": [1.67]}, "height_over_the_clean_face's_outermost_heavy_atom_ang": 2.0, "binding_energy_eV": {"r²SCAN": 107.23, "HSE06": 107.27, "PBEsol": 107.13}, "shifts": [{"from": "free SiMe3(OMe)'s Si bonded to O and 3 C", "eV": {"r²SCAN": 0.92, "HSE06": 0.93, "PBEsol": 0.83}, "initial-state_part_in_r²SCAN_eV": 1.81, "final-state_part_in_r²SCAN_eV": -0.89}], "in_r²SCAN": {"bader_charge_without_and_with_the_hole_e": [2.96, 2.44], "species'_gain_of_bader_electrons_with_the_hole": 0.27, "correction_for_the_hole's_images_already_included_eV": 2.5}}, {"line": "O 1s", "atom": "O2", "which_is": "O in C3H9OSi, bonded to C and Si, and to Al of the surface", "atoms_like_it_with_itself": 1, "bond_lengths_ang": {"C": [1.45], "Si": [1.76], "surface Al": [1.85]}, "height_over_the_clean_face's_outermost_heavy_atom_ang": 2.0, "binding_energy_eV": {"r²SCAN": 538.61, "HSE06": 538.57, "PBEsol": 538.66}, "shifts": [{"from": "the substrate's own line", "eV": {"r²SCAN": 3.27, "HSE06": 3.34, "PBEsol": 3.2}, "initial-state_part_in_r²SCAN_eV": 2.68, "final-state_part_in_r²SCAN_eV": 0.59}, {"from": "free SiMe3(OMe)'s O bonded to C and Si", "eV": {"r²SCAN": 1.03, "HSE06": 1.02, "PBEsol": 0.98}, "initial-state_part_in_r²SCAN_eV": 2.07, "final-state_part_in_r²SCAN_eV": -1.04}], "in_r²SCAN": {"bader_charge_without_and_with_the_hole_e": [-1.44, -0.84], "species'_gain_of_bader_electrons_with_the_hole": 0.13, "correction_for_the_hole's_images_already_included_eV": 2.49}}, {"line": "C 1s", "atom": "C3", "which_is": "C in CH3, bonded to 3 H, and to Al of the surface", "atoms_like_it_with_itself": 1, "bond_lengths_ang": {"H": [1.09, 1.1, 1.1], "surface Al": [1.97]}, "height_over_the_clean_face's_outermost_heavy_atom_ang": 2.6, "binding_energy_eV": {"r²SCAN": 288.08, "HSE06": 288.11, "PBEsol": 288.21}, "shifts": [{"from": "free SiMe3(OMe)'s C bonded to 3 H and Si", "eV": {"r²SCAN": -1.73, "HSE06": -1.72, "PBEsol": -1.65}, "initial-state_part_in_r²SCAN_eV": -0.71, "final-state_part_in_r²SCAN_eV": -1.02}], "in_r²SCAN": {"bader_charge_without_and_with_the_hole_e": [-0.67, -1.33], "species'_gain_of_bader_electrons_with_the_hole": 0.16, "correction_for_the_hole's_images_already_included_eV": 2.54}}, {"line": "C 1s", "atom": "C4", "which_is": "C in C3H9OSi, bonded to 3 H and Si", "atoms_like_it_with_itself": 2, "bond_lengths_ang": {"H": [1.09, 1.09, 1.09], "Si": [1.85]}, "height_over_the_clean_face's_outermost_heavy_atom_ang": 2.8, "binding_energy_eV": {"r²SCAN": 289.41, "HSE06": 289.43, "PBEsol": 289.45}, "shifts": [{"from": "free SiMe3(OMe)'s C bonded to 3 H and Si", "eV": {"r²SCAN": -0.4, "HSE06": -0.4, "PBEsol": -0.42}, "initial-state_part_in_r²SCAN_eV": 0.54, "final-state_part_in_r²SCAN_eV": -0.94}], "in_r²SCAN": {"bader_charge_without_and_with_the_hole_e": [-0.79, -1.43], "species'_gain_of_bader_electrons_with_the_hole": 0.1, "range_of_the_like_atoms'_initial-state_shifts_from_this_one_eV": [0.0, 0.06], "correction_for_the_hole's_images_already_included_eV": 2.57}}, {"line": "C 1s", "atom": "C5", "which_is": "C in C3H9OSi, bonded to 3 H and O", "atoms_like_it_with_itself": 1, "bond_lengths_ang": {"H": [1.09, 1.09, 1.09], "O": [1.45]}, "height_over_the_clean_face's_outermost_heavy_atom_ang": 2.8, "binding_energy_eV": {"r²SCAN": 292.24, "HSE06": 292.28, "PBEsol": 292.13}, "shifts": [{"from": "free SiMe3(OMe)'s C bonded to 3 H and O", "eV": {"r²SCAN": 0.1, "HSE06": 0.13, "PBEsol": 0.06}, "initial-state_part_in_r²SCAN_eV": 1.04, "final-state_part_in_r²SCAN_eV": -0.94}], "in_r²SCAN": {"bader_charge_without_and_with_the_hole_e": [0.37, -0.61], "species'_gain_of_bader_electrons_with_the_hole": 0.12, "correction_for_the_hole's_images_already_included_eV": 2.56}}, {"line": "O 1s", "atom": "O6", "which_is": "surface O bonded to 2 Al, and to Si of the species", "atoms_like_it_with_itself": 1, "bond_lengths_ang": {"Al": [1.94, 2.02], "species Si": [1.67]}, "height_over_the_clean_face's_outermost_heavy_atom_ang": 0.4, "binding_energy_eV": {"r²SCAN": 536.69, "HSE06": 536.6, "PBEsol": 536.73}, "shifts": [{"from": "the substrate's own line", "eV": {"r²SCAN": 1.35, "HSE06": 1.36, "PBEsol": 1.27}, "initial-state_part_in_r²SCAN_eV": 1.33, "final-state_part_in_r²SCAN_eV": 0.02}], "in_r²SCAN": {"bader_charge_without_and_with_the_hole_e": [-1.67, -0.97], "correction_for_the_hole's_images_already_included_eV": 2.34}}, {"line": "Al 2p3/2", "atom": "Al7", "which_is": "surface Al bonded to 3 O, and to C of the species", "atoms_like_it_with_itself": 1, "bond_lengths_ang": {"O": [1.73, 1.74, 1.94], "species C": [1.97]}, "height_over_the_clean_face's_outermost_heavy_atom_ang": 0.7, "binding_energy_eV": {"r²SCAN": 77.98, "HSE06": 77.91, "PBEsol": 77.91}, "shifts": [{"from": "the substrate's own line", "eV": {"r²SCAN": -0.71, "HSE06": -0.66, "PBEsol": -0.57}, "initial-state_part_in_r²SCAN_eV": -0.96, "final-state_part_in_r²SCAN_eV": 0.25}], "in_r²SCAN": {"bader_charge_without_and_with_the_hole_e": [2.43, 2.77], "correction_for_the_hole's_images_already_included_eV": 2.34}}, {"line": "Al 2p3/2", "atom": "Al8", "which_is": "surface Al bonded to 3 O, and to O of the species", "atoms_like_it_with_itself": 1, "bond_lengths_ang": {"O": [1.71, 1.72, 1.72], "species O": [1.85]}, "height_over_the_clean_face's_outermost_heavy_atom_ang": 0.2, "binding_energy_eV": {"r²SCAN": 78.52, "HSE06": 78.45, "PBEsol": 78.4}, "shifts": [{"from": "the substrate's own line", "eV": {"r²SCAN": -0.17, "HSE06": -0.12, "PBEsol": -0.07}, "initial-state_part_in_r²SCAN_eV": -0.53, "final-state_part_in_r²SCAN_eV": 0.36}], "in_r²SCAN": {"bader_charge_without_and_with_the_hole_e": [2.47, 2.97], "correction_for_the_hole's_images_already_included_eV": 2.26}}, {"line": "Al 2p3/2", "atom": "Al9", "which_is": "surface Al bonded to 5 O", "atoms_like_it_with_itself": 1, "bond_lengths_ang": {"O": [1.81, 1.86, 1.86, 1.86, 1.88]}, "height_over_the_clean_face's_outermost_heavy_atom_ang": -1.5, "binding_energy_eV": {"r²SCAN": 78.91, "HSE06": 78.82, "PBEsol": 78.71}, "shifts": [{"from": "the substrate's own line", "eV": {"r²SCAN": 0.22, "HSE06": 0.24, "PBEsol": 0.24}, "initial-state_part_in_r²SCAN_eV": 0.1, "final-state_part_in_r²SCAN_eV": 0.12}], "in_r²SCAN": {"bader_charge_without_and_with_the_hole_e": [2.5, 2.95], "correction_for_the_hole's_images_already_included_eV": 2.15}}], "agreement_of_the_functionals": {"shifts_whose_sign_they_agree_on": 8, "shifts_whose_sign_they_disagree_on": 0, "other_shifts_within_0.1_eV_of_zero_in_one_or_more": 2, "their_mean_span": "0.08 eV, or 8% of the shifts' mean size"}, "clean_face's_top_atoms'_binding_energies_in_r²SCAN_eV": ["Al bonded to 3 O, 0.0 Å deep: 79.04", "O bonded to 3 Al, 0.1 Å deep: 535.48", "Al bonded to 6 O, 1.0 Å deep: 78.19", "Al bonded to 6 O, 1.3 Å deep: 78.65"], "structure": {"about": "In Å, with z along the outward normal. The atoms with lines are numbered, and the rest of the species and the slab's nearest atoms follow.", "cell_ang": [[12.576, 0.0, 0.0], [-6.288, 10.891, 0.0], [0.0, 0.0, 21.0]], "atoms": ["Si1 0.00 0.00 0.00", "O2 1.67 -0.57 0.01", "C3 -3.02 1.00 0.60", "C4 -0.81 -1.47 0.79", "C5 2.70 0.07 0.81", "O6 -0.63 0.31 -1.52", "Al7 -2.48 0.86 -1.29", "Al8 2.24 -0.83 -1.74", "Al9 -0.42 -1.45 -3.43", "H -0.70 -1.42 1.88", "H -0.28 -2.36 0.44", "H -1.86 -1.56 0.55", "C 0.13 1.60 0.95", "H 1.03 2.13 0.65", "H -0.72 2.24 0.72", "H 0.16 1.44 2.03", "H -3.99 0.49 0.65", "H -3.20 2.05 0.81", "H -2.42 0.61 1.42", "H 3.01 1.00 0.33", "H 3.54 -0.62 0.84", "H 2.32 0.25 1.81", "O 3.81 -1.39 -2.10", "O 1.97 0.82 -2.18", "O 0.93 -1.84 -2.21", "O -2.50 2.37 -2.13", "O -3.46 -0.27 -2.17", "O -0.04 -2.99 -4.31", "O 0.69 -0.19 -4.23", "O -1.98 -0.89 -4.27", "O -1.56 -2.23 -2.16", "Al 0.44 1.27 -2.94", "O 0.08 2.80 -2.09", "Al 1.38 -3.41 -2.98", "Al -3.10 -1.80 -2.97", "O 4.55 1.23 -2.09", "O -5.13 1.71 -2.09", "Al -1.33 -3.91 -2.01", "Al -4.00 2.80 -2.98", "O 2.47 -2.46 -4.27", "O -0.93 1.69 -4.19", "Al 4.95 -0.30 -2.96", "O 3.56 0.18 -4.27", "O 2.88 -3.82 -2.09", "Al 4.05 -2.87 -3.24", "Al 3.14 1.76 -3.26"]}, "run_times": ["the ground state of a slab in VASP, in PBEsol and then r²SCAN and then HSE06, with its answer to a field (158 atoms): 1,993 s on 16 vCPUs (AMD EPYC).", "a core hole of a slab in VASP, in PBEsol and then r²SCAN and then HSE06, 9 runs (158 atoms): 877 to 2,320 s each on 16 vCPUs (AMD EPYC, Intel Xeon)."]}